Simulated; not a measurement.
{"material": "amorphous SiO₂/largely crystalline HfO₂ with an oxide layer of 50% Sm and 50% Sr", "family": "dipole layers between amorphous silica and largely crystalline hafnia", "design": {"dopant": "Sm", "codopant": "Sr", "share": 50}, "added_cations_1e14_per_cm2": {"Sm": 3.63, "Sr": 3.63}, "method": "Learned potentials made this structure. NEP89 quenched the two films, and PET-MAD relaxed them, and then, with every mass set to 25 u, melted the middle of the stack at 5000 K, held it at 3200 K for 4.5 ps, cooled it to 1400 K in 9 ps and then to 100 K, and relaxed it. r²SCAN in our DFT code at 500 eV (PAW, Γ point, dipole correction) then relaxed it for up to 12 steps, towards 0.12 eV/Å. Atoms tagged 0 stayed where the potentials put them, and those tagged 2 moved as one body. The undoped stacks' and crystalline oxides' values were calculated beforehand in our DFT code, with the same PAW files. A threshold shift is the vacuum step of a blank, which is the same stack with a layer of HfO₂, less this stack's. The learned potential is poor for open 4f shells, so it melted Y in place of Sm, and only the DFT relaxation tells the two apart. There Sm is trivalent, with its 4f electrons held in the core, so their levels are left out of the gap.", "check_against_measurements": "This method missed its check: for six elements, differences between mean shifts were 0.32 V off, where 0.25 was allowed and predicting no change gives 0.44. That supports a large change's direction, and not its size. The other quantities are unchecked. No measured shift was compared for Sm. Measured with Sr alone, in other stacks: the most negative of five caps of unknown dose (Kirsch et al., Applied Physics Letters, 2008), whose shifts were 0.25 to 0.6 V in size (Sivasubramani et al., VLSI Symposium 2007).", "limits": "There is no silicon channel, gate metal or fixed charge, and the layer was put at the interface by hand. The potentials have no explicit long-range electrostatics. PET-MAD's energies favour large dipoles more than r²SCAN's do, so it probably exaggerates differences between layers. The slab's free faces can set its gap. The melt's height is fixed by an assumed volume for each oxide, which the added thickness mostly repeats.", "note": "This is one small glass. Its step scatters from glass to glass by 0.6 to 1.2 V, depending on the layer, so only the mean of many is a prediction. A state's shares are as our DFT code divides it among the atoms, and another division would give other shares.", "caution": "Some of these results are doubtful; see the notes after them.", "zero_of_the_shifts": "The blank only adds HfO₂ to HfO₂, which should shift nothing, yet its vacuum step lies 0.26 ± 0.05 V from that of the stack with no layer, for an unknown cause. So the zero of these shifts is unsure by about that much, and those from the blank were mostly more negative than the measured ones.", "threshold_shift_of_all_cells_V": {"mean": -0.923, "standard_error": 0.067, "cells": 128, "mean_from_the_stack_with_no_layer": -0.659}, "r2SCAN": {"vacuum_step_hafnia_less_silica_eV": -0.181, "slab_gap_eV": 4.175, "highest_filled_state_shares": {"O": 0.95, "Si": 0.0, "Hf": 0.05, "Sm": 0.0, "Sr": 0.0}, "lowest_empty_state_shares": {"O": 0.65, "Si": 0.13, "Hf": 0.08, "Sm": 0.09, "Sr": 0.05}, "threshold_shift_V": -1.407, "largest_force_left_eV_per_angstrom": 0.11, "dopants": {"Sm": {"effective_coordination_number": 5.46, "oxygen_bond_angstrom": 2.322, "share_of_its_oxygens_on_Si": 0.42, "share_of_its_oxygens_on_Hf": 0.63}, "Sr": {"effective_coordination_number": 5.21, "oxygen_bond_angstrom": 2.487, "share_of_its_oxygens_on_Si": 0.5, "share_of_its_oxygens_on_Hf": 0.5}}, "Si_O_Si_bridges": 43, "oxygens_on_one_Si": 10, "O_O_bonds": 0}, "structure_from_the_learned_potentials": {"cell_angstrom": [10.5, 10.5, 29.0], "elements": "O Si O O Si O O O O O O O Si Si O O Si Si O O Si O O O O O O Si Si O Si Si O Si Si Si O Si O O O Si Si O O O O O Si Si O O Si Si O O O O O O Si O O O O Si O O O O Si O O O O Hf O O Hf O O O O O O O Hf O O O O O O Hf O O O O Hf O O O Hf Hf O O Hf Hf O O O O O O O O Hf O Hf O Hf Hf O Hf O Hf O Hf O Hf Hf O Hf O O Hf O Hf Hf O O Hf O Hf O O O Sm Sm O O Sr Sr Sm O O O O Sr Sr O Sm", "tags": "111010100010011100000100100111111011000101011111000100100001010010110010122222112211112221212122112212111122211111121222122221212111212122211211111111111111111111", "positions_angstrom": [[4.014, 5.073, 10.56], [3.435, 8.686, 11.872], [8.113, 10.281, 14.153], [10.174, 3.996, 5.262], [4.783, 2.088, 11.231], [6.128, 1.006, 5.74], [5.983, 1.372, 10.422], [4.032, 7.667, 8.364], [0.287, 7.834, 7.578], [8.171, 8.088, 7.928], [3.957, 1.432, 12.414], [9.475, 1.37, 5.654], [5.433, 10.312, 6.635], [3.296, 3.968, 9.56], [9.751, 9.175, 9.878], [9.298, 0.035, 11.878], [9.619, 8.668, 8.328], [2.504, 10.096, 6.896], [2.319, 4.42, 5.641], [2.261, 8.677, 6.094], [0.765, 8.012, 6.034], [7.132, 7.136, 10.013], [1.303, 0.606, 6.523], [10.314, 9.224, 5.423], [8.857, 6.06, 11.913], [5.412, 8.695, 6.317], [7.575, 3.194, 5.564], [4.626, 6.856, 14.01], [7.54, 6.884, 11.567], [6.29, 5.916, 11.969], [10.289, 7.538, 14.866], [8.725, 9.418, 12.971], [9.825, 3.992, 9.885], [4.936, 7.294, 7.06], [4.985, 4.993, 11.894], [0.416, 3.012, 10.536], [6.409, 2.52, 7.867], [6.594, 1.3, 8.928], [6.242, 6.45, 7.507], [1.747, 3.694, 9.916], [8.523, 5.543, 8.486], [9.402, 0.278, 10.245], [10.264, 0.127, 6.307], [8.155, 0.957, 9.457], [3.449, 7.255, 15.081], [4.196, 9.517, 10.61], [0.837, 8.097, 16.006], [9.993, 8.535, 13.611], [9.132, 2.937, 5.971], [0.816, 5.0, 5.895], [6.099, 10.469, 8.118], [2.516, 7.924, 10.654], [6.217, 2.586, 6.242], [9.75, 4.507, 8.36], [4.548, 7.844, 12.696], [9.269, 3.171, 7.575], [0.504, 5.069, 7.493], [4.152, 6.164, 6.183], [0.719, 6.55, 5.33], [7.678, 8.36, 12.28], [3.755, 4.588, 6.414], [4.258, 5.373, 13.319], [2.544, 9.824, 8.488], [3.454, 4.271, 7.977], [2.564, 9.375, 13.043], [7.463, 6.754, 8.5], [3.931, 2.545, 9.922], [5.46, 3.432, 11.977], [3.888, 0.28, 6.494], [4.923, 3.544, 5.915], [3.33, 8.716, 9.431], [9.679, 10.195, 7.77], [1.194, 0.564, 20.13], [2.596, 2.35, 21.718], [10.37, 2.341, 21.912], [4.0, 7.591, 22.208], [2.628, 0.593, 23.668], [7.88, 0.593, 23.669], [10.208, 4.14, 18.238], [0.678, 3.845, 16.505], [10.364, 5.838, 21.917], [7.874, 4.092, 23.683], [1.249, 3.952, 19.556], [6.078, 7.347, 20.075], [3.54, 2.47, 17.902], [3.794, 5.705, 17.991], [9.247, 4.088, 22.208], [2.624, 4.09, 23.678], [0.19, 0.586, 23.727], [5.949, 9.392, 17.998], [2.588, 5.836, 21.72], [6.524, 6.629, 17.696], [7.838, 5.836, 21.722], [7.566, 6.107, 19.563], [7.847, 2.352, 21.722], [10.371, 9.336, 21.909], [5.865, 4.0, 16.463], [3.352, 7.571, 19.951], [1.338, 2.341, 23.3], [7.877, 7.589, 23.673], [0.73, 8.976, 18.789], [5.436, 7.596, 23.738], [5.034, 7.705, 18.493], [10.175, 0.327, 18.69], [9.161, 9.56, 17.47], [9.031, 4.104, 20.058], [4.0, 4.092, 22.207], [6.589, 2.344, 23.305], [5.117, 9.341, 21.916], [6.565, 4.309, 19.462], [6.01, 1.988, 18.702], [0.46, 6.116, 14.417], [9.148, 7.399, 19.75], [3.743, 4.045, 20.051], [6.053, 6.898, 14.755], [0.186, 7.589, 23.732], [5.041, 3.899, 18.224], [5.44, 0.592, 23.73], [9.252, 7.587, 22.205], [5.433, 4.092, 23.736], [4.977, 0.586, 17.577], [4.006, 0.594, 22.204], [2.625, 7.589, 23.675], [6.584, 5.841, 23.308], [5.121, 2.345, 21.915], [7.738, 2.496, 19.621], [5.114, 5.844, 21.921], [2.481, 9.477, 19.619], [2.595, 9.34, 21.719], [2.484, 5.646, 19.572], [9.947, 7.66, 17.887], [8.892, 5.608, 17.816], [1.337, 9.336, 23.3], [9.027, 2.394, 18.002], [7.847, 9.339, 21.72], [2.371, 2.19, 19.624], [0.183, 4.088, 23.734], [9.257, 0.588, 22.202], [6.587, 9.341, 23.302], [3.768, 0.592, 19.926], [8.862, 0.783, 20.072], [1.333, 5.836, 23.304], [3.424, 9.265, 17.805], [2.06, 2.196, 16.222], [6.264, 0.904, 16.131], [1.023, 6.138, 18.141], [8.376, 3.986, 14.638], [7.361, 5.5, 15.927], [9.763, 4.706, 13.209], [8.971, 7.282, 15.802], [0.386, 3.132, 12.139], [8.566, 1.705, 15.596], [1.503, 0.951, 12.624], [2.131, 5.585, 15.993], [1.149, 0.869, 15.031], [1.095, 1.619, 17.951], [3.611, 0.768, 15.954], [2.994, 3.697, 15.318], [5.032, 2.544, 14.547], [7.145, 9.016, 15.933], [0.164, 1.397, 10.197], [2.514, 9.436, 15.374]]}, "structure_after_r2SCAN": {"cell_angstrom": [10.5, 10.5, 29.0], "elements": "O Si O O Si O O O O O O O Si Si O O Si Si O O Si O O O O O O Si Si O Si Si O Si Si Si O Si O O O Si Si O O O O O Si Si O O Si Si O O O O O O Si O O O O Si O O O O Si O O O O Hf O O Hf O O O O O O O Hf O O O O O O Hf O O O O Hf O O O Hf Hf O O Hf Hf O O O O O O O O Hf O Hf O Hf Hf O Hf O Hf O Hf O Hf Hf O Hf O O Hf O Hf Hf O O Hf O Hf O O O Sm Sm O O Sr Sr Sm O O O O Sr Sr O Sm", "tags": "111010100010011100000100100111111011000101011111000100100001010010110010122222112211112221212122112212111122211111121222122221212111212122211211111111111111111111", "positions_angstrom": [[3.842, 4.945, 10.568], [3.089, 8.499, 11.755], [7.701, 10.192, 14.028], [10.174, 3.996, 5.262], [4.711, 1.969, 11.13], [6.128, 1.006, 5.74], [5.982, 1.264, 10.427], [4.032, 7.667, 8.364], [0.287, 7.834, 7.578], [8.171, 8.088, 7.928], [3.757, 1.321, 12.211], [9.475, 1.37, 5.654], [5.433, 10.312, 6.635], [3.253, 3.847, 9.505], [9.709, 9.14, 9.88], [9.071, -0.025, 11.844], [9.619, 8.668, 8.328], [2.504, 10.096, 6.896], [2.319, 4.42, 5.641], [2.261, 8.677, 6.094], [0.765, 8.012, 6.034], [6.92, 7.109, 9.945], [1.303, 0.606, 6.523], [10.314, 9.224, 5.423], [8.637, 6.059, 11.737], [5.412, 8.695, 6.317], [7.575, 3.194, 5.564], [4.114, 6.63, 13.913], [7.286, 6.844, 11.497], [6.082, 5.831, 11.936], [9.701, 7.29, 14.722], [8.416, 9.36, 12.898], [9.826, 3.968, 9.883], [4.936, 7.294, 7.06], [4.829, 4.838, 11.877], [0.388, 2.902, 10.466], [6.409, 2.52, 7.867], [6.594, 1.3, 8.928], [6.242, 6.45, 7.507], [1.721, 3.446, 9.763], [8.523, 5.543, 8.486], [9.314, 0.223, 10.24], [10.264, 0.127, 6.307], [8.148, 0.977, 9.408], [2.844, 6.964, 14.861], [4.037, 9.346, 10.652], [0.213, 7.714, 15.947], [9.636, 8.435, 13.56], [9.132, 2.937, 5.971], [0.816, 5.0, 5.895], [6.099, 10.469, 8.118], [2.244, 7.851, 10.443], [6.217, 2.586, 6.242], [9.75, 4.507, 8.36], [4.057, 7.476, 12.523], [9.269, 3.171, 7.575], [0.504, 5.069, 7.493], [4.152, 6.164, 6.183], [0.719, 6.55, 5.33], [7.363, 8.312, 12.205], [3.755, 4.588, 6.414], [4.06, 5.066, 13.31], [2.544, 9.824, 8.488], [3.454, 4.271, 7.977], [2.213, 9.211, 12.885], [7.463, 6.754, 8.5], [4.001, 2.457, 9.749], [5.357, 3.298, 11.908], [3.888, 0.28, 6.494], [4.923, 3.544, 5.915], [3.237, 8.653, 9.387], [9.679, 10.195, 7.77], [0.467, 0.289, 19.934], [1.833, 2.069, 21.485], [9.608, 2.061, 21.68], [3.238, 7.311, 21.975], [1.866, 0.312, 23.436], [7.117, 0.313, 23.436], [9.501, 3.908, 18.066], [-0.036, 3.521, 16.322], [9.601, 5.558, 21.684], [7.111, 3.812, 23.45], [0.545, 3.645, 19.339], [5.338, 7.104, 19.872], [2.828, 2.241, 17.669], [3.066, 5.431, 17.781], [8.484, 3.808, 21.975], [1.861, 3.81, 23.445], [-0.573, 0.306, 23.494], [5.231, 9.108, 17.711], [1.825, 5.555, 21.488], [5.776, 6.307, 17.536], [7.075, 5.556, 21.49], [6.813, 5.854, 19.357], [7.084, 2.072, 21.489], [9.608, 9.056, 21.676], [5.134, 3.768, 16.279], [2.631, 7.294, 19.724], [0.575, 2.06, 23.067], [7.114, 7.309, 23.44], [0.008, 8.671, 18.643], [4.673, 7.316, 23.505], [4.324, 7.438, 18.273], [9.472, 0.041, 18.504], [8.488, 9.269, 17.275], [8.315, 3.836, 19.829], [3.237, 3.812, 21.974], [5.826, 2.064, 23.072], [4.354, 9.06, 21.683], [5.862, 4.033, 19.276], [5.29, 1.736, 18.5], [-0.155, 5.885, 14.219], [8.405, 7.119, 19.565], [3.023, 3.768, 19.828], [5.488, 6.875, 14.685], [-0.577, 7.309, 23.5], [4.339, 3.642, 18.049], [4.677, 0.312, 23.497], [8.489, 7.307, 21.972], [4.67, 3.812, 23.504], [4.323, 0.342, 17.346], [3.243, 0.314, 21.971], [1.862, 7.309, 23.442], [5.821, 5.561, 23.075], [4.358, 2.064, 21.682], [7.033, 2.224, 19.401], [4.351, 5.564, 21.689], [1.767, 9.197, 19.396], [1.832, 9.059, 21.487], [1.765, 5.362, 19.374], [9.245, 7.382, 17.716], [8.187, 5.379, 17.593], [0.574, 9.056, 23.067], [8.348, 2.144, 17.812], [7.084, 9.059, 21.488], [1.654, 1.894, 19.392], [-0.58, 3.808, 23.501], [8.494, 0.308, 21.97], [5.824, 9.061, 23.069], [3.043, 0.317, 19.68], [8.12, 0.5, 19.839], [0.57, 5.556, 23.071], [2.693, 8.98, 17.565], [1.387, 1.934, 16.009], [5.656, 0.702, 15.962], [0.279, 5.824, 18.001], [7.754, 3.705, 14.353], [6.727, 5.246, 15.695], [9.273, 4.399, 12.945], [8.324, 7.072, 15.545], [0.353, 3.027, 12.056], [8.081, 1.558, 15.421], [1.356, 0.877, 12.556], [1.494, 5.31, 15.838], [0.488, 0.633, 14.811], [0.427, 1.25, 17.709], [2.988, 0.552, 15.724], [2.273, 3.375, 14.981], [4.474, 2.341, 14.418], [6.565, 8.888, 15.705], [0.098, 1.29, 10.176], [1.854, 9.153, 15.24]]}, "notes_on_the_results": {"known_limit": "Where our DFT code holds a lanthanide's 4f shell in the core, it uses pslibrary's PAW files with an added f projector. That projector was set by agreement with VASP, so a repeat in VASP isn't wholly independent. "}, "run_times": ["melt and quench of 2 cells with the learned potential PET-MAD, 64 runs (162 atoms): 2,085 to 5,682 s each on 4 vCPUs (AMD EPYC, Intel Xeon).", "r²SCAN relaxation in our DFT code, 128 runs (162 atoms): 158 to 825 s each on 16 vCPUs (AMD EPYC, Intel Xeon).", "HSE06 single point in our DFT code, 4 runs (162 atoms): 717 to 1,024 s each on 16 vCPUs (Intel Xeon)."]}